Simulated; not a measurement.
{"formula": "In2Se", "space_group": "P-3m1", "property": "Bader charges", "method": {"name": "r²SCAN+rVV10, with Bader's analysis of the density", "program": "our DFT code", "known_error": "In our tests on over 100 crystals, our DFT code's and VASP's mean charges of an element differed by 0.01 e in the median, and by about 0.3 e at most, in perchlorates, where our DFT code's match a calculation with all the electrons."}, "notes": ["A Bader charge is not an oxidation state: in a salt it's usually smaller, and in an alloy it also counts how the atoms share the space.", "Our own script averages the atoms' charges, and gives any maximum of the density on a bond between two like atoms of a non-metal or metalloid to those atoms.", "Electrons between the atoms, as in an electride, count as an atom's unless the density has a maximum there."], "structure": {"cell": {"a": 4.099, "c": 5.496}, "sites": [["In", "2d", "1/3", "2/3", 0.3137], ["Se", "1a", 0, 0, 0]], "relaxed_in": "r²SCAN+rVV10", "starting_structure": "a calculated one from the Alexandria database"}, "values": {"mean_charges_e": {"In": 0.47, "Se": -0.94}, "mean_basin_volumes_Å3": {"In": 25.1, "Se": 29.7}}, "ground_state": {"method": "r²SCAN+rVV10", "program": "our DFT code", "energy_above_hull_meV_per_atom": 49, "magnetic_order": "none"}, "run_times": {"this_property": ["Our DFT code, r²SCAN+rVV10 single point with Bader charges (3 atoms, 3,072 k-points): 18 s on 4 vCPUs (AMD EPYC)."]}}